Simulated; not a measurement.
{"formula": "Ag2HgSiS4", "space_group": "I-42m", "property": "self-trapping of a carrier as a small polaron", "of": {"carrier": "hole"}, "method": {"name": "r²SCAN supercell at one k-point, searched from several distortions in PBEsol, with the carrier's self-interaction avoided by taking its energy from an orbital of the distorted, neutral cell and its forces from a run with a twentieth of it", "program": "VASP 6.6.1, with our DFT code for the permittivities", "known_error": "In 34 cases in oxides and halides, of which only three were free holes, it agreed with measurement on whether a carrier traps itself."}, "notes": ["A starting distortion around a single atom was calculated for S and Ag, and for no other element.", "The values leave out spin–orbit coupling.", "The remaining notes are on the crystal's structure and ground state.", "r²SCAN puts Cu's and Ag's filled d levels too high, so such a compound's gap is typically 0.6 to 1.1 eV too narrow, and can close."], "caution": "The crystal's structure or ground state is in some doubt; see the notes after the results.", "values": {"trapping_energy_eV": 0.0}, "structure": {"cell": {"a": 5.567, "c": 11.573}, "sites": [["Ag", "4d", 0, 0.5, 0.25], ["Hg", "2a", 0, 0, 0], ["Si", "2b", 0, 0, 0.5], ["S", "8i", 0.2155, 0.2155, 0.3873]], "relaxed_in": "r²SCAN", "starting_structure": "a calculated one, made by putting other elements into a structure from the Materials Project or the Crystallography Open Database and relaxing it with the learned potential PET-OMat"}, "ground_state": {"method": "r²SCAN", "program": "our DFT code", "energy_above_hull_meV_per_atom": 10, "magnetic_order": "none"}, "notes_on_the_results": {"notes": ["The supercell has 48 atoms, and its images lie 10.5 Å apart. In that cell, at one mean-value k-point, away from Γ, VASP relaxed four starting distortions with PBEsol, in which none bound the hole, and then the likeliest of them with r²SCAN. In r²SCAN, at that k-point, the undistorted cell's highest filled orbital is 54% on S and 44% on Ag, counting only what lies within spheres about the atoms.", "No self-trapped hole was found. From the likeliest starting structure it spread too far to count as localised in both functionals, even when the forces that it exerts on the atoms were artificially increased. So the trapping energy is given as 0. A large polaron, wider than the cell, isn't ruled out.", "The remaining notes are on the crystal's structure and ground state.", "The crystal lies 10 meV per atom above another structure of this formula, one built by analogy with a form of Cu₂HgSiS₄, in space group Pmn2_1."]}, "run_times": {"this_property": ["Our DFT code, r²SCAN DFPT Γ-point phonons, permittivity and Born charges with their ground state (8 atoms, 147 k-points, 8×8×8 k-mesh for the density and further k-points of its own for the field's response): 43 s on 16 vCPUs (AMD EPYC).", "Our DFT code, r²SCAN DFPT Γ-point phonons with their ground state (8 atoms, 600 k-points): 47 s on 16 vCPUs (AMD EPYC).", "pydefect, finite-size charge corrections: 2 s on 4 vCPUs (AMD EPYC)."]}}